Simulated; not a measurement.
{"material": "P2₁/c Pd₇Se₂(10-1) on Fm-3m TiC(100)", "family": "joints between two conductors", "design": {"substrate": "TiC", "film": "Pd7Se2", "fit": 1}, "method": "One abrupt interface between two stoichiometric slabs in vacuum, at 0 K, with the film strained to the substrate. Indices are on the axes of each space group's standard setting. Each crystal was relaxed beforehand in r²SCAN+rVV10 in VASP. The learned potential PET-MAD ranked its faces and endings, and with D3 chose the arrangement, and but for magnetic metals and some other magnets set the film's thinning and inner displacements and each slab's far face, which DFT holds as they are. r²SCAN+rVV10 in our DFT code (PAW, 480 eV, dipole correction) relaxed up to 6 Å on each side of the interface, and the same atoms of each slab alone, for up to three pairs of endings. The values are those of the pair with the highest work of separation less the cost of its two cuts, which is the potential's less what the bare slabs gain in DFT.", "check_against_measurements": {"summary": "The works were compared with published values for 30 pairs. The 6 pairs of solid elements, whose values rest on estimated surface energies, were 0.27 J/m² off (root mean square), but the 24 of a metal on a carbide, nitride or boride, mostly measured as liquid drops and then raised by 28% (the median by which the solid metals' calculated surface energies exceed their liquids' measured surface tensions), were 1.3 J/m² too high on average, and their differences hardly beat predicting none (1.15 against 1.26 J/m²). The work functions of 41 faces, nearly all of elements, were 0.31 eV off, and 0.11 eV too low on average. Works between other compounds, and the distance, are unchecked. About a fifth of the library was added after this comparison: most of its magnets, ordered alloys and semimetals, every crystal of over 24 atoms, and those with Pr, Nd or a noble gas.", "properties": {"work of separation": {"bar": "missed, with an error in a change of 1.18 J/m², against a bar of 0.45 and 1.44 for predicting no change", "least_change_taken_as_resolved": "1.45 J/m²"}, "contact potential": {"bar": "missed, with an error in a change of 0.41 eV, against a bar of 0.30 and 0.82 for predicting no change", "least_change_taken_as_resolved": "0.45 eV"}}}, "warnings": ["Nothing tests how far the two crystals would react in time, or whether this interface could be grown. Other faces, endings or oxygen contents can give very different values."], "caution": "Some of these results are doubtful; see the notes after them.", "substrate": {"formula": "TiC", "space_group": "Fm-3m", "lattice_lengths_A": [4.326, 4.326, 4.326], "face": "(100)", "cells_in_the_ending": 1, "outer_planes_before_relaxing": "TiC, TiC at 2.2 Å", "on_the_relaxed_bare_face": "each element's outermost atom lies at a depth of 0.0 Å for C and 0.1 Å for Ti", "bare_work_function_eV": 4.67}, "film": {"formula": "Pd7Se2", "space_group": "P2_1/c", "lattice_lengths_A": [5.568, 5.364, 9.458], "face": "(10-1)", "cells_in_the_ending": 1, "outer_planes_before_relaxing": "Pd, Se at 0.5 Å, Pd₃ at 1.0 Å, Pd₃ at 1.4 Å", "on_the_relaxed_bare_face": "each element's outermost atom lies at a depth of 0.0 Å for Se and 0.3 Å for Pd", "note": "The lattice lengths are the unstrained crystal's, and the bare levels the strained film's.", "bare_work_function_eV": 5.07}, "fit": "2 cells of Pd₇Se₂(10-1) on 13 of TiC(100), with [010] along [015], in 121.6 Å² and 246 atoms; the film is strained by +3.4% and +2.8% in the plane and −4.1% along its normal", "values": {"work_of_separation_J_per_m2": 2.49, "shortest_distance_across_A": 2.03, "contact_potential_eV": 0.4}, "standard_errors": {"work_of_separation_J_per_m2": 0.01, "contact_potential_eV": 0.03, "shortest_distance_across_A": 0.02}, "definitions": {"work_of_separation_J_per_m2": "The energy to part the interface into two relaxed slabs, with the film still strained.", "shortest_distance_across_A": "The shortest distance between an atom of the substrate and one of the film.", "contact_potential_eV": "The film's work function less the substrate's, on the bare faces that join.", "standard_errors": "Rough allowances for tied endings, a field in a slab, charge in r²SCAN's bands or a semimetal's gap on the k-mesh. They aren't statistical, and leave out the method's own error."}, "search": ["the learned potential PET-MAD, with D3's dispersion, relaxed 48 placings of 3 pairs of endings, and has a work of separation of 2.69 J/m² for this one", "TiC ends, before relaxing and in one cell of its face, in TiC, TiC at 2.2 Å", "Pd₇Se₂ ends, before relaxing and in one cell of its face, in Pd, Se at 0.5 Å, Pd₃ at 1.0 Å, Pd₃ at 1.4 Å"], "other_endings": ["in the same DFT with Pd₇Se₂ ending in Se, Pd₃ at 0.5 Å, Pd₃ at 0.9 Å, Se at 1.4 Å, which ranks 0.01 J/m² behind: contact potential +0.33 eV and work of separation 2.47 J/m², with a bare work function of 5.01 eV for Pd₇Se₂ and Se–C nearest across (its joined cell's furthest atom, of Pd, moved 2.33 Å; less sure, for a rearranged joined cell and the start of a reaction or of mixing)", "in the same DFT with Pd₇Se₂ ending in Se, Pd at 0.5 Å, Se at 1.0 Å, Pd₃ at 1.5 Å, which ranks 0.67 J/m² behind: contact potential +0.36 eV and work of separation 1.87 J/m², with a bare work function of 5.03 eV for Pd₇Se₂ and Se–C nearest across (its joined cell's furthest atom, of Pd, moved 1.91 Å; less sure, for a rearranged joined cell and a rearranged bare slab)", "another pair of endings ties with the first, in this ranking or in the potential's alone, so its values could have come first"], "bonding": "shortest distance across 2.03 Å (Se–C, the film's atom first); contacts within 1.17 times their covalent radii and 0.7 Å of both atoms' shortest: Se–C 0.8 per nm² at 2.03 Å, Pd–C 9.0 per nm² at 2.04–2.16 Å, Pd–Ti 5.8 per nm² at 2.64–3.15 Å, Se–Ti 2.5 per nm² at 2.70–3.23 Å", "structure": {"cell_A": [[-9.177, -6.118, 0.0], [6.118, -9.177, 0.0], [0.0, 0.0, 38.4]], "symbols": "Ti C Ti C Ti C Ti C Ti C Ti C Ti C Ti C Ti C Ti C Ti C Ti C Ti C Ti C Ti C Ti C Ti C Ti C Ti C Ti C Ti C Ti C Ti C Ti C Ti C Ti C Ti C Ti C Ti C Ti C Ti C Ti C Ti C Ti C Ti C Ti C Ti C Ti C Ti C Ti C Ti C Ti C Ti C Ti C Ti C Ti C Ti C Ti C Ti C Ti C Ti C Ti C Ti C Ti C Ti C Ti C Ti C Ti C Ti C Ti C Ti C Ti C Ti C Ti C Ti C Ti C Ti C Ti C Ti C Ti C Ti C Ti C Ti C Ti C Ti C Ti C Ti C Ti C Se Pd Pd Pd Pd Pd Pd Se Pd Se Pd Pd Pd Pd Pd Pd Se Pd Se Pd Pd Pd Pd Pd Pd Se Pd Se Pd Pd Pd Pd Pd Pd Se Pd Se Pd Pd Pd Pd Pd Pd Se Pd Se Pd Pd Pd Pd Pd Pd Se Pd Se Pd Pd Pd Pd Pd Pd Se Pd Se Pd Pd Pd Pd Pd Pd Se Pd Se Pd Pd Pd Pd Pd Pd Se Pd Se Pd Pd Pd Pd Pd Pd Se Pd", "substrate_atoms": 156, "positions_from_the_learned_potential_A": [[-4.59, -7.65, 7.66], [-6.12, -9.18, 7.56], [-6.12, -9.17, 9.75], [-4.59, -7.65, 9.73], [-4.59, -7.64, 11.89], [-6.12, -9.18, 11.89], [-6.12, -9.18, 14.04], [-4.59, -7.65, 14.05], [-4.58, -7.66, 16.18], [-6.12, -9.18, 16.2], [-6.12, -9.16, 18.26], [-4.58, -7.66, 18.35], [-4.59, -4.59, 7.66], [-6.12, -6.12, 7.56], [-6.12, -6.12, 9.75], [-4.59, -4.59, 9.73], [-4.59, -4.59, 11.89], [-6.12, -6.12, 11.89], [-6.12, -6.12, 14.04], [-4.59, -4.59, 14.05], [-4.59, -4.59, 16.19], [-6.12, -6.13, 16.21], [-6.1, -6.15, 18.26], [-4.57, -4.61, 18.33], [-1.53, -10.71, 7.66], [-3.06, -12.24, 7.56], [-3.06, -12.23, 9.75], [-1.53, -10.71, 9.73], [-1.53, -10.7, 11.89], [-3.06, -12.24, 11.89], [-3.06, -12.24, 14.05], [-1.53, -10.71, 14.05], [-1.52, -10.71, 16.17], [-3.05, -12.23, 16.22], [-3.02, -12.21, 18.3], [-1.5, -10.7, 18.33], [-1.53, -7.65, 7.66], [-3.06, -9.18, 7.56], [-3.06, -9.17, 9.75], [-1.53, -7.65, 9.73], [-1.53, -7.64, 11.89], [-3.06, -9.18, 11.89], [-3.06, -9.18, 14.05], [-1.53, -7.65, 14.05], [-1.53, -7.66, 16.19], [-3.06, -9.19, 16.23], [-3.04, -9.2, 18.31], [-1.52, -7.65, 18.32], [-1.53, -4.59, 7.66], [-3.06, -6.12, 7.56], [-3.06, -6.12, 9.75], [-1.53, -4.59, 9.73], [-1.53, -4.59, 11.89], [-3.06, -6.12, 11.89], [-3.06, -6.12, 14.04], [-1.53, -4.59, 14.05], [-1.54, -4.59, 16.17], [-3.06, -6.13, 16.2], [-3.07, -6.13, 18.25], [-1.54, -4.6, 18.31], [-1.53, -1.53, 7.66], [-3.06, -3.06, 7.56], [-3.06, -3.06, 9.75], [-1.53, -1.53, 9.73], [-1.53, -1.53, 11.89], [-3.06, -3.06, 11.89], [-3.06, -3.05, 14.05], [-1.53, -1.52, 14.06], [-1.53, -1.52, 16.2], [-3.06, -3.06, 16.21], [-3.05, -3.08, 18.27], [-1.53, -1.53, 18.36], [1.53, -10.71, 7.66], [-0.0, -12.24, 7.56], [-0.0, -12.23, 9.75], [1.53, -10.71, 9.73], [1.53, -10.7, 11.89], [-0.0, -12.24, 11.89], [0.0, -12.24, 14.05], [1.53, -10.71, 14.07], [1.54, -10.71, 16.21], [0.0, -12.24, 16.23], [-0.01, -12.23, 18.33], [1.55, -10.73, 18.42], [1.53, -7.65, 7.66], [-0.0, -9.18, 7.56], [-0.0, -9.17, 9.75], [1.53, -7.65, 9.73], [1.53, -7.64, 11.89], [-0.0, -9.18, 11.89], [0.0, -9.18, 14.05], [1.53, -7.65, 14.07], [1.53, -7.65, 16.19], [0.01, -9.18, 16.23], [-0.03, -9.22, 18.3], [1.53, -7.64, 18.4], [1.53, -4.59, 7.66], [-0.0, -6.12, 7.56], [-0.0, -6.12, 9.75], [1.53, -4.59, 9.73], [1.53, -4.59, 11.89], [-0.0, -6.12, 11.89], [0.0, -6.12, 14.04], [1.53, -4.59, 14.05], [1.53, -4.58, 16.18], [0.0, -6.13, 16.2], [-0.03, -6.09, 18.24], [1.51, -4.58, 18.29], [-7.65, -7.65, 7.66], [-0.0, -3.06, 7.56], [-0.0, -3.06, 9.75], [-7.65, -7.65, 9.73], [-7.65, -7.64, 11.89], [-0.0, -3.06, 11.89], [-0.0, -3.05, 14.04], [-7.65, -7.65, 14.05], [-7.66, -7.64, 16.18], [-0.01, -3.06, 16.2], [-0.01, -3.05, 18.25], [-7.66, -7.66, 18.31], [-1.53, -13.76, 7.66], [6.12, -9.18, 7.56], [-3.06, -15.29, 9.75], [-1.53, -13.77, 9.73], [-1.53, -13.76, 11.89], [-0.0, -0.0, 11.89], [-3.06, -15.29, 14.05], [-1.53, -13.77, 14.06], [-1.52, -13.77, 16.2], [6.11, -9.17, 16.24], [-3.06, -15.29, 18.33], [-1.51, -13.77, 18.37], [4.59, -7.65, 7.66], [3.06, -9.18, 7.56], [3.06, -9.17, 9.75], [4.59, -7.65, 9.73], [4.59, -7.64, 11.89], [3.06, -9.18, 11.89], [3.06, -9.17, 14.05], [4.59, -7.65, 14.07], [4.59, -7.64, 16.22], [3.05, -9.17, 16.26], [3.08, -9.19, 18.35], [4.59, -7.62, 18.41], [-4.59, -10.71, 7.66], [3.06, -6.12, 7.56], [3.06, -6.12, 9.75], [-4.59, -10.71, 9.73], [-4.59, -10.7, 11.89], [3.06, -6.12, 11.89], [3.06, -6.12, 14.05], [-4.59, -10.71, 14.06], [-4.58, -10.7, 16.2], [3.06, -6.12, 16.24], [3.07, -6.07, 18.3], [-4.62, -10.67, 18.38], [2.07, -3.63, 30.84], [-4.88, -11.49, 30.3], [-3.22, -14.44, 30.34], [-0.34, -3.48, 30.21], [-7.58, -7.41, 29.98], [1.58, -5.9, 30.06], [3.25, -8.61, 29.69], [-2.26, -1.92, 30.13], [-0.94, -6.07, 29.06], [-4.35, -13.13, 28.62], [-0.74, -1.1, 28.33], [1.12, -3.29, 27.98], [1.24, -7.82, 28.03], [2.97, -5.51, 27.73], [2.55, -10.8, 27.88], [-1.79, -3.85, 27.45], [0.53, -5.59, 27.18], [3.71, -8.23, 26.76], [0.71, -1.47, 26.3], [-6.06, -9.43, 25.92], [-4.33, -11.87, 25.69], [-1.73, -1.67, 25.69], [-3.06, -14.54, 25.4], [0.28, -3.89, 25.42], [1.87, -6.41, 25.2], [2.6, -9.21, 24.9], [-2.44, -4.21, 24.34], [-5.92, -10.97, 23.97], [4.26, -8.11, 23.38], [-0.19, -1.32, 23.42], [-0.13, -5.74, 23.21], [1.56, -3.44, 22.83], [1.05, -8.31, 23.16], [3.32, -10.8, 23.0], [-0.97, -3.54, 22.5], [2.55, -6.18, 22.12], [5.85, -9.0, 21.48], [-7.68, -7.91, 20.36], [-5.08, -10.4, 20.49], [2.77, -8.89, 21.14], [4.66, -7.11, 20.48], [-1.48, -1.76, 20.44], [1.32, -4.54, 20.31], [1.1, -7.32, 20.31], [1.85, -11.3, 20.45], [-2.52, -6.69, 30.84], [-0.29, -8.43, 30.3], [1.37, -11.38, 30.34], [-4.93, -6.54, 30.21], [-2.99, -4.35, 29.98], [-3.01, -8.96, 30.06], [-1.34, -11.67, 29.69], [-6.85, -4.97, 30.13], [-5.52, -9.13, 29.06], [0.24, -10.07, 28.62], [-5.33, -4.16, 28.33], [-3.46, -6.35, 27.98], [-3.35, -10.88, 28.03], [-1.61, -8.57, 27.73], [-2.04, -13.86, 27.88], [-6.38, -6.91, 27.45], [-4.06, -8.65, 27.18], [-0.88, -11.28, 26.76], [-3.88, -4.53, 26.3], [-1.47, -6.37, 25.92], [0.25, -8.81, 25.69], [-6.32, -4.73, 25.69], [1.53, -11.48, 25.4], [-4.31, -6.94, 25.42], [-2.72, -9.47, 25.2], [-2.01, -12.29, 24.92], [-6.91, -7.15, 24.49], [-1.34, -7.87, 23.83], [-0.61, -10.57, 23.7], [-5.33, -5.25, 23.0], [-4.74, -8.88, 23.35], [-2.96, -6.5, 22.66], [-3.78, -11.7, 22.96], [-1.9, -13.85, 23.03], [-6.16, -7.35, 22.17], [-2.49, -9.25, 21.99], [1.31, -12.1, 22.86], [-1.6, -4.56, 20.36], [-1.65, -7.28, 20.34], [-0.62, -12.02, 21.38], [-0.02, -9.45, 20.96], [-4.51, -4.83, 20.37], [-4.45, -7.6, 20.43], [-2.81, -11.31, 20.78], [-7.34, -5.15, 20.38]], "relaxed_positions_A": [[-4.59, -7.65, 7.66], [-6.12, -9.18, 7.56], [-6.12, -9.17, 9.75], [-4.59, -7.65, 9.73], [-4.59, -7.64, 11.89], [-6.12, -9.18, 11.89], [-6.12, -9.18, 14.04], [-4.59, -7.65, 14.05], [-4.59, -7.66, 16.18], [-6.12, -9.18, 16.2], [-6.13, -9.17, 18.27], [-4.58, -7.66, 18.37], [-4.59, -4.59, 7.66], [-6.12, -6.12, 7.56], [-6.12, -6.12, 9.75], [-4.59, -4.59, 9.73], [-4.59, -4.59, 11.89], [-6.12, -6.12, 11.89], [-6.12, -6.12, 14.05], [-4.59, -4.59, 14.06], [-4.6, -4.59, 16.19], [-6.12, -6.12, 16.21], [-6.11, -6.15, 18.28], [-4.58, -4.61, 18.36], [-1.53, -10.71, 7.66], [-3.06, -12.24, 7.56], [-3.06, -12.23, 9.75], [-1.53, -10.71, 9.73], [-1.53, -10.7, 11.89], [-3.06, -12.24, 11.89], [-3.06, -12.24, 14.05], [-1.53, -10.71, 14.06], [-1.53, -10.72, 16.18], [-3.06, -12.23, 16.23], [-3.03, -12.22, 18.32], [-1.5, -10.7, 18.36], [-1.53, -7.65, 7.66], [-3.06, -9.18, 7.56], [-3.06, -9.17, 9.75], [-1.53, -7.65, 9.73], [-1.53, -7.64, 11.89], [-3.06, -9.18, 11.89], [-3.06, -9.18, 14.05], [-1.53, -7.65, 14.05], [-1.54, -7.66, 16.18], [-3.06, -9.19, 16.23], [-3.06, -9.19, 18.32], [-1.54, -7.65, 18.34], [-1.53, -4.59, 7.66], [-3.06, -6.12, 7.56], [-3.06, -6.12, 9.75], [-1.53, -4.59, 9.73], [-1.53, -4.59, 11.89], [-3.06, -6.12, 11.89], [-3.06, -6.12, 14.04], [-1.53, -4.59, 14.05], [-1.54, -4.59, 16.17], [-3.07, -6.13, 16.2], [-3.07, -6.12, 18.28], [-1.55, -4.6, 18.31], [-1.53, -1.53, 7.66], [-3.06, -3.06, 7.56], [-3.06, -3.06, 9.75], [-1.53, -1.53, 9.73], [-1.53, -1.53, 11.89], [-3.06, -3.06, 11.89], [-3.06, -3.06, 14.04], [-1.54, -1.52, 14.06], [-1.54, -1.52, 16.19], [-3.06, -3.06, 16.21], [-3.05, -3.08, 18.28], [-1.52, -1.53, 18.38], [1.53, -10.71, 7.66], [-0.0, -12.24, 7.56], [-0.0, -12.23, 9.75], [1.53, -10.71, 9.73], [1.53, -10.7, 11.89], [-0.0, -12.24, 11.89], [-0.0, -12.24, 14.05], [1.53, -10.71, 14.07], [1.53, -10.71, 16.2], [0.0, -12.24, 16.23], [0.0, -12.24, 18.34], [1.54, -10.73, 18.43], [1.53, -7.65, 7.66], [-0.0, -9.18, 7.56], [-0.0, -9.17, 9.75], [1.53, -7.65, 9.73], [1.53, -7.64, 11.89], [-0.0, -9.18, 11.89], [-0.0, -9.18, 14.04], [1.53, -7.65, 14.07], [1.52, -7.65, 16.19], [0.01, -9.18, 16.23], [-0.03, -9.21, 18.3], [1.52, -7.64, 18.43], [1.53, -4.59, 7.66], [-0.0, -6.12, 7.56], [-0.0, -6.12, 9.75], [1.53, -4.59, 9.73], [1.53, -4.59, 11.89], [-0.0, -6.12, 11.89], [-0.0, -6.12, 14.04], [1.53, -4.59, 14.05], [1.53, -4.59, 16.18], [-0.0, -6.13, 16.2], [-0.03, -6.1, 18.26], [1.5, -4.58, 18.32], [-7.65, -7.65, 7.66], [-0.0, -3.06, 7.56], [-0.0, -3.06, 9.75], [-7.65, -7.65, 9.73], [-7.65, -7.64, 11.89], [-0.0, -3.06, 11.89], [-0.0, -3.06, 14.04], [-7.65, -7.65, 14.05], [-7.66, -7.64, 16.18], [-0.01, -3.06, 16.2], [-0.01, -3.06, 18.26], [-7.66, -7.67, 18.32], [-1.53, -13.76, 7.66], [6.12, -9.18, 7.56], [-3.06, -15.29, 9.75], [-1.53, -13.77, 9.73], [-1.53, -13.76, 11.89], [-0.0, -0.0, 11.89], [-3.06, -15.29, 14.05], [-1.53, -13.77, 14.06], [-1.53, -13.77, 16.2], [6.11, -9.17, 16.23], [-3.07, -15.29, 18.32], [-1.52, -13.78, 18.36], [4.59, -7.65, 7.66], [3.06, -9.18, 7.56], [3.06, -9.17, 9.75], [4.59, -7.65, 9.73], [4.59, -7.64, 11.89], [3.06, -9.18, 11.89], [3.06, -9.17, 14.05], [4.59, -7.65, 14.07], [4.58, -7.64, 16.21], [3.05, -9.17, 16.26], [3.06, -9.19, 18.36], [4.59, -7.63, 18.41], [-4.59, -10.71, 7.66], [3.06, -6.12, 7.56], [3.06, -6.12, 9.75], [-4.59, -10.71, 9.73], [-4.59, -10.7, 11.89], [3.06, -6.12, 11.89], [3.06, -6.12, 14.05], [-4.59, -10.71, 14.06], [-4.59, -10.71, 16.19], [3.06, -6.12, 16.24], [3.06, -6.09, 18.32], [-4.62, -10.67, 18.4], [2.08, -3.58, 30.88], [-4.87, -11.43, 30.34], [-3.2, -14.39, 30.37], [-0.32, -3.42, 30.25], [-7.57, -7.35, 30.02], [1.59, -5.84, 30.1], [3.26, -8.56, 29.73], [-2.25, -1.86, 30.17], [-0.92, -6.02, 29.1], [-4.33, -13.07, 28.66], [-0.72, -1.05, 28.37], [1.14, -3.24, 28.01], [1.26, -7.77, 28.06], [2.99, -5.46, 27.77], [2.56, -10.74, 27.92], [-1.77, -3.79, 27.49], [0.54, -5.54, 27.22], [3.73, -8.17, 26.8], [0.73, -1.41, 26.34], [-6.04, -9.38, 25.96], [-4.32, -11.82, 25.73], [-1.71, -1.61, 25.73], [-3.04, -14.48, 25.44], [0.29, -3.83, 25.46], [1.89, -6.36, 25.24], [2.61, -9.13, 24.91], [-2.42, -4.16, 24.39], [-5.87, -10.93, 24.0], [4.33, -8.14, 23.36], [-0.15, -1.37, 23.45], [-0.07, -5.66, 23.23], [1.63, -3.41, 22.84], [0.96, -8.31, 23.16], [3.35, -10.8, 23.02], [-0.98, -3.53, 22.49], [2.61, -6.22, 22.21], [5.89, -8.97, 21.58], [-7.65, -7.88, 20.35], [-5.1, -10.47, 20.5], [2.77, -8.87, 21.19], [4.68, -7.11, 20.47], [-1.4, -1.73, 20.45], [1.32, -4.56, 20.35], [1.11, -7.3, 20.39], [1.88, -11.29, 20.46], [-2.5, -6.64, 30.88], [-0.28, -8.38, 30.34], [1.39, -11.33, 30.37], [-4.91, -6.48, 30.25], [-2.98, -4.29, 30.02], [-2.99, -8.9, 30.1], [-1.33, -11.61, 29.73], [-6.84, -4.92, 30.17], [-5.51, -9.08, 29.1], [0.26, -10.01, 28.66], [-5.31, -4.11, 28.37], [-3.45, -6.3, 28.01], [-3.33, -10.83, 28.06], [-1.6, -8.52, 27.77], [-2.02, -13.8, 27.92], [-6.36, -6.85, 27.49], [-4.05, -8.6, 27.22], [-0.86, -11.23, 26.8], [-3.86, -4.47, 26.34], [-1.46, -6.32, 25.96], [0.27, -8.76, 25.73], [-6.3, -4.67, 25.73], [1.55, -11.42, 25.44], [-4.29, -6.89, 25.46], [-2.7, -9.42, 25.24], [-2.01, -12.26, 24.98], [-6.9, -7.09, 24.53], [-1.33, -7.73, 23.89], [-0.6, -10.61, 23.77], [-5.3, -5.24, 23.04], [-4.72, -8.83, 23.4], [-2.9, -6.37, 22.61], [-3.72, -11.69, 22.99], [-1.85, -13.82, 23.1], [-6.13, -7.35, 22.19], [-2.41, -9.19, 22.16], [1.35, -12.1, 22.9], [-1.64, -4.54, 20.37], [-1.64, -7.3, 20.35], [-0.58, -12.03, 21.43], [-0.03, -9.46, 20.93], [-4.55, -4.82, 20.41], [-4.41, -7.66, 20.44], [-2.75, -11.18, 20.84], [-7.42, -5.09, 20.35]], "largest_force_eV_per_A": 0.052}, "notes_on_the_results": {"warnings": ["The joined cell has rearranged, moving an atom of Pd in Pd₇Se₂ by 1.6 Å, and another search could end elsewhere.", "In the joined cell, through much of the slab of Pd₇Se₂, some distances between neighbours have changed by about 0.3 Å beyond any strain, so it may no longer have the structure that is named."]}, "run_times": ["structure search with the learned potential PET-MAD and D3 (246 atoms): 759 s on 16 vCPUs (AMD EPYC).", "r²SCAN+rVV10 relaxation of a slab in our DFT code, 7 runs (90 to 246 atoms): 151 to 1,179 s each on 16 vCPUs (AMD EPYC, Intel Xeon).", "r²SCAN+rVV10 single point of a slab in our DFT code, 3 runs (246 atoms): 563 to 719 s each on 60 vCPUs (AMD EPYC).", "r²SCAN+rVV10 single point of a slab in our DFT code, 4 runs (90 to 156 atoms): 94 to 554 s each on 16 vCPUs (Intel Xeon)."]}